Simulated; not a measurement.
{"formula": "Rb2Sr2(CO3)3", "space_group": "I2_13", "property": "elastic stiffness", "method": {"name": "r²SCAN, from the stresses under strains of about 1% with the atoms relaxed, at 0 K", "program": "dft", "known_error": "In our tests of r²SCAN on semiconductors and insulators without moments, the bulk modulus was typically 6% from the measured one (167 crystals), and the shear modulus 4%, mostly too high (57)."}, "notes": ["The constants are the independent ones, in Voigt's notation.", "The first three moduli are a polycrystal's, as Hill's means of Reuss's and Voigt's bounds, and they give the sound speeds and the Debye temperature. The hydrostatic bulk modulus is a single crystal's, in the limit of zero pressure. The minimum conductivity is Cahill's estimate of what vibrations alone would carry in the same solid fully disordered, at high temperature, and isn't the crystal's.", "An elastically stable crystal can still have unstable vibrations.", "The remaining notes are on the crystal's structure and ground state.", "The gap in r²SCAN is typically 20 to 30% too narrow, by our tests."], "values": {"bulk_modulus_GPa": 46.4, "shear_modulus_GPa": 20.4, "young_modulus_GPa": 53.4, "poisson_ratio": 0.31, "elastically_stable": true, "elastic_constants_GPa": {"C11": 89.4, "C12": 24.8, "C44": 14.9}, "density_g_per_cm3": 3.67, "hydrostatic_bulk_modulus_GPa": 46.4, "bulk_modulus_bounds_GPa": [46.4, 46.4], "shear_modulus_bounds_GPa": [19.0, 21.9], "universal_anisotropy_index": 0.77, "bulk_over_shear_modulus": 2.27, "young_moduli_along_x_y_z_GPa": [78.6, 78.6, 78.6], "linear_compressibilities_along_x_y_z_per_TPa": [7.19, 7.19, 7.19], "longitudinal_sound_speed_km_per_s": 4.47, "transverse_sound_speed_km_per_s": 2.36, "mean_sound_speed_km_per_s": 2.64, "debye_temperature_K": 319, "minimum_lattice_thermal_conductivity_W_per_m_K": 0.85}, "structure": {"cell": {"a": 9.836}, "sites": [["Rb", "8a", 0.3106, 0.3106, 0.3106], ["Sr", "8a", 0.0404, 0.0404, 0.0404], ["C", "12b", 0.3413, 0, 0.25], ["O", "12b", 0.4732, 0, 0.25], ["O", "24c", 0.0193, 0.362, 0.2772]], "relaxed_in": "r²SCAN", "starting_structure": "a calculated one from the Materials Project"}, "ground_state": {"method": "r²SCAN", "program": "dft", "energy_above_hull_meV_per_atom": 1, "magnetic_order": "none"}, "run_times": {"this_property": ["r²SCAN relaxation in a fixed cell for the elastic constants, 3 runs (32 atoms, 4×4×4 k-mesh): from 16 s (3 steps) to 60 s (5 steps) on 16 vCPUs (AMD EPYC), summing to 2.2 min."]}}